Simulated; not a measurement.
{"formula": "FeCo3Si4", "space_group": "R3", "property": "surface energy and work function", "of": {"face": "(0 1 -1 2)", "terminations": ["Si, with CoSi at 0.58 Å and Co at 1.26 Å beneath it as cut", "Si, with CoSi at 0.60 Å and Fe at 1.27 Å beneath it as cut"]}, "method": {"name": "r²SCAN on a slab", "program": "dft", "known_error": "In our r²SCAN tests on four faces of Fe and Ni, work functions were 0.25 to 1.0 eV too low, and Fe's mean surface energy matched measurement; other magnets' are untested."}, "notes": ["The surface stress is rough: in our test on one face of a metal, it went from 0.8 to 1.9 N/m with the mesh and the thickness.", "The moments are sizes, for each element's outermost atoms, however deep those lie. Each is within a sphere whose radius is about 0.4 of its atom's shortest bond, so a change in that bond at the face changes the value by that alone.", "The cut breaks 25.5 Co–Si (2.28 to 2.46 Å), 10.9 Fe–Si (2.26 to 2.44 Å), 7.3 Co–Co (2.71 to 2.74 Å) and 7.3 Fe–Co (2.70 to 2.74 Å) bonds per nm², for the two new faces together.", "The slab's two sides differ, so its energy and stress are their means, and any pair of numbers is in the order of the terminations.", "The slab is bare and stoichiometric. A learned potential (PET-OMat) chose its cut and starting positions, from which r²SCAN relaxed it, with its middle held. A reconstruction may have been missed, and no other thickness was tried.", "The remaining notes are on the crystal's structure and ground state.", "r²SCAN puts the magnetic metals Cr, Fe and Co too low in energy beside many of their compounds, so one that has been made can seem unstable, most of all where that element is among its competing phases.", "r²SCAN can give a metal moments that are too large, or that the real one lacks, and can choose the wrong order."], "caution": "Some of these results are doubtful; see the notes after them.", "values": {"mean_surface_energy_J_per_m2": 2.11, "work_function_eV": [5.04, 5.02], "mean_tensile_surface_stress_averaged_over_directions_N_per_m": 2.7, "outer_atoms_move_out_from_slab_middle_A": [{"Si": -0.01}, {"Si": -0.09}], "moment_within_spheres_of_topmost_atoms_μB": [{"Co": {"least": 0.08, "greatest": 0.97}, "Fe": {"least": 1.39, "greatest": 1.81}}, {"Co": {"least": 0.18, "greatest": 0.52}, "Fe": 1.81}], "their_moment_within_spheres_in_the_crystal_μB": [{"Co": 0.55, "Fe": 0.83}, {"Co": 0.55, "Fe": 0.83}]}, "structure": {"cell": {"a": 6.225, "c": 7.638}, "sites": [["Fe", "3a", 0, 0, 0], ["Co", "9b", 0.0226, 0.7658, 0.4782], ["Si", "3a", 0, 0, 0.7033], ["Si", "9b", 0.1068, 0.3958, 0.9095]], "relaxed_in": "r²SCAN", "starting_structure": "a calculated one from the Open Quantum Materials Database", "slab": {"atoms": 128, "thickness_A": 12.5, "surface_cell": {"a": 6.22, "b": 17.62, "gamma": 90.0}}}, "ground_state": {"method": "r²SCAN", "program": "dft", "energy_above_hull_meV_per_atom": 10, "magnetic_order": "antiferromagnetic"}, "notes_on_the_results": {"notes": ["The slab was started in the crystal's magnetic order, and no other was tried, but the spins of some Co atoms near a face turned over.", "The remaining notes are on the crystal's structure and ground state.", "In its magnetic order, a distortion shifts atoms by up to 0.02 Å, which is averaged out in the structure that is given."]}, "run_times": {"this_property": ["The learned potential PET-OMat, first guess at the structure, which DFT may not use (32 atoms): 10 s on 4 vCPUs (AMD EPYC).", "The learned potential PET-OMat, screening and relaxations of candidate slabs, 6 runs: from 7 s (at most 96 atoms) to 1.7 min (at most 96 atoms, 3 faces) on 16 vCPUs, summing to 5.8 min.", "r²SCAN relaxation in a fixed cell, 4 runs (spin-polarised, cell with vacuum): from 8.1 min (96 atoms, 18 k-points, 5 steps) to 21 min (128 atoms, 18 k-points, 9 steps) on 16 vCPUs (AMD EPYC), summing to 60 min.", "r²SCAN single point, 7 runs (spin-polarised): from 5.9 min (32 atoms, 675 k-points) to 24 min (128 atoms, 36 k-points, cell with vacuum) on 16 vCPUs (AMD EPYC), summing to 88 min.", "Together these used 41 vCPU-hours.", "These runs were for 4 cuts of its faces together."]}}